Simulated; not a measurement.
{"formula": "LaTaO4", "space_group": "P2_1/c", "property": "quasiparticle band gap", "method": {"name": "G₀W₀ from r²SCAN, without phonons or spin–orbit coupling, but for the values that name the coupling", "program": "dft", "known_error": "In our tests on 47 oxides of early transition metals, G₀W₀ from r²SCAN was nearly always too wide: by 0.3 eV on average against ten band gaps, and by 1.2 against 37 edges of absorption. With Ti, V or Cr that is probably partly because our basis is incomplete."}, "notes": ["r²SCAN puts the empty f levels of La among the d levels and mixes the two, which GW on fixed orbitals can't undo. Where those states form the conduction bottom, the gap can come out too wide. In our tests on eleven such crystals, a start from HSE06 gave from 0.7 eV less to 0.5 more than one from r²SCAN, and 0.2 less in the median, where in other wide gaps it gives 0.2 to 0.5 more.", "For the gap with spin–orbit coupling, each band edge is moved as the coupling moves it in r²SCAN.", "Excitons absorb light below this gap: by some tens of meV in a covalent semiconductor, by up to several tenths of an eV in an oxide, and by 1 to 4 eV where molecular ions or separate groups, such as NO₂⁻ or VO₄³⁻, hold them.", "The DFT code gives the quasiparticle levels, and our own scripts extrapolate them in plane waves and k-points and interpolate them onto a denser mesh of k-points.", "Coordinates of k are in the reciprocal axes of the conventional cell."], "values": {"band_gap_eV": 5.48, "gap_type": "indirect", "valence_top_at": "near k = (0.32, 0, −0.37)", "conduction_bottom_at": "zone-boundary point k = (0.5, 0.5, 0)", "least_direct_gap_eV": 5.61, "least_direct_gap_at": "near k = (0.41, 0.38, 0)", "numerical_error_eV": 0.08, "quasiparticle_weight_at_valence_top": 0.76, "quasiparticle_weight_at_conduction_bottom": 0.81, "gap_between_the_same_states_in_r²SCAN_eV": 4.02, "gap_between_the_same_states_with_bare_exchange_eV": 14.2, "band_gap_with_spin_orbit_eV": 5.45, "least_direct_gap_with_spin_orbit_eV": 5.55}, "structure": {"cell": {"a": 7.67, "b": 5.576, "c": 7.822, "beta": 101.4}, "sites": [["La", "4e", 0.1552, 0.2275, 0.4027], ["Ta", "4e", 0.3329, 0.7344, 0.197], ["O", "4e", 0.1183, 0.5171, 0.1686], ["O", "4e", 0.1649, -0.01, 0.1368], ["O", "4e", 0.332, 0.6662, 0.9479], ["O", "4e", 0.4474, 0.083, 0.7894]], "relaxed_in": "r²SCAN", "starting_structure": "a measured one from the Crystallography Open Database"}, "ground_state": {"method": "r²SCAN", "program": "dft", "energy_above_hull_meV_per_atom": 0, "band_gap_eV": 3.98, "band_gap_with_spin_orbit_eV": 3.93, "magnetic_order": "none"}, "notes_on_the_results": {"notes": ["In r²SCAN the conduction-band bottom lies elsewhere, at Γ. G₀W₀ puts the band there 0.07 eV above its own bottom.", "On 24 k-points, with the screening and the empty bands cut off at 100 eV, G₀W₀'s gap is an unconverged 5.15 eV. Extrapolating the mesh, from 9 and 24 points, changes that by 0.00 eV. Extrapolating the basis, by runs with harder PAW files and cutoffs of up to 260 eV on a coarser mesh, and by a remainder that is fitted to higher cutoffs in small cells, changes it by +0.32 eV. An edge lies between the mesh's points, where the correction is interpolated. The numerical error is about ±0.08 eV, mostly from the basis."]}, "run_times": {"this_property": ["G₀W₀@r²SCAN quasiparticle energies with their ground state, 4 runs (24 atoms): from 20 s (2 k-points, 841 bands, 100 eV screening cutoff) to 94 s (2 k-points, 1,702 bands, 165 eV screening cutoff) on 4 vCPUs (AMD EPYC), summing to 3.6 min.", "G₀W₀@r²SCAN quasiparticle energies with their ground state, 2 runs (24 atoms): 99 s (24 k-points, 841 bands, 100 eV screening cutoff) and 2.3 min (2 k-points, 3,245 bands, 260 eV screening cutoff) on 16 vCPUs (AMD EPYC).", "r²SCAN single point with band energies, 2 runs (24 atoms, 32 k-points): 14 s (bands at 2 k-points) and 18 s (bands at 10 k-points) on 4 vCPUs (AMD EPYC).", "r²SCAN+SOC single point with band energies (24 atoms, 32 k-points, with a search for the band edges over many further k-points): 45 s on 16 vCPUs (AMD EPYC).", "Together these used 92 vCPU-minutes."]}}